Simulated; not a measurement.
{"formula": "KMgF3", "space_group": "Pm-3m", "property": "the optical frequencies, with the atoms that move in each", "method": {"name": "lattice dynamics at Γ, starting from the crystal as relaxed in rev-vdW-DF2", "program": "VASP 6.6.1", "run_in": "rev-vdW-DF2", "as_run": ["VASP calculated the vibrations at Γ from displacements in rev-vdW-DF2, for the relaxed crystal."], "in_general": "The harmonic frequencies at the zone centre of the primitive cell are calculated in the ground state's own method and magnetic order, for a metal or an insulator. They leave out the longitudinal shift, anharmonicity and the rest of the zone, so they can't show that a crystal is stable. Against 15 or more crystals' measurements, r²SCAN's and HSE06's highest frequency was typically 2 or 3% off, more if soft. Our DFT code gives the force constants, or VASP the forces on displaced atoms, from which our own scripts take them. The scripts impose the crystal's symmetry and the acoustic sum rule, and find the modes."}, "notes": ["VASP calculated the vibrations at Γ from displacements in rev-vdW-DF2, for the relaxed crystal."], "structure": {"cell": {"a": 4.011}, "sites": [["K", "1a", 0, 0, 0], ["Mg", "1b", 0.5, 0.5, 0.5], ["F", "3c", 0, 0.5, 0.5]], "relaxed_in": "rev-vdW-DF2", "starting_structure": "a measured one from the Crystallography Open Database"}, "values": {"lowest_optical_vibration_at_Γ_in_cm⁻¹": 151, "highest_vibration_at_Γ_without_the_longitudinal_shift_in_cm⁻¹": 458}, "notes_on_the_results": {"notes": ["Optical vibrations at Γ in cm⁻¹, each with the element that has the largest share of its kinetic energy: 151 (×3, 67% K), 186 (×3, 100% F), 283 (×3, 55% F), 458 (×3, 70% F). In a polar crystal these are the transverse frequencies.", "Each element's frequency in cm⁻¹, if one of its atoms moved in every primitive cell, all in step, with the other atoms held, as a root mean square over sites and directions: K 126, Mg 315 and F 278. The root mean square of all the frequencies at Γ, with the three acoustic ones as zero, is 264 cm⁻¹."]}, "run_times": {"this_calculation": ["VASP, rev-vdW-DF2 forces in one displaced cell for Γ phonons, 8 runs (5 atoms, 128 k-points): 20 to 45 s each on 16 vCPUs (AMD EPYC), summing to 4.2 min."]}}